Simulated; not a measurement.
{"formula": "Cr3VTe8", "space_group": "P-1", "property": "band gap", "method": {"name": "HSE06, without phonons or spin–orbit coupling", "program": "dft", "known_error": "In our tests HSE06 left no gap in two magnets that are measured to have one of about 1 eV or more."}, "notes": ["The calculation keeps the crystal's symmetry, so it could miss a gap that needs orbitals or charges to order, or atoms to pair.", "The remaining notes are on the crystal's structure and ground state.", "r²SCAN+rVV10 can give a metal moments that are too large, or that the real one lacks, and can choose the wrong order."], "structure": {"cell": {"a": 7.478, "b": 7.49, "c": 13.726, "alpha": 74.73, "beta": 75.2, "gamma": 60.6}, "sites": [["Cr", "2i", 0.2344, 0.2472, 0.2514], ["Cr", "2i", 0.254, 0.2673, 0.7496], ["Cr", "2i", 0.2609, 0.7444, 0.2491], ["V", "2i", 0.2391, 0.7235, 0.7502], ["Te", "2i", 0.1194, 0.6218, 0.129], ["Te", "2i", 0.12, 0.12, 0.6378], ["Te", "2i", 0.1209, 0.1182, 0.1236], ["Te", "2i", 0.1236, 0.6265, 0.6152], ["Te", "2i", 0.3775, 0.3749, 0.8828], ["Te", "2i", 0.3788, 0.8748, 0.3748], ["Te", "2i", 0.3819, 0.3696, 0.3692], ["Te", "2i", 0.3827, 0.8805, 0.8603]], "relaxed_in": "r²SCAN+rVV10", "starting_structure": "a calculated one from the Alexandria database"}, "values": {"band_gap_eV": 0.0}, "ground_state": {"method": "r²SCAN+rVV10", "program": "dft", "energy_above_hull_meV_per_atom": 56, "band_gap_eV": 0.0, "band_gap_with_spin_orbit_eV": 0.0, "magnetic_order": "ferromagnetic"}, "notes_on_the_results": {"notes": ["Neither spin has a gap at the Fermi level in HSE06.", "The remaining notes are on the crystal's structure and ground state.", "The crystal's relaxation began in space group C2/m with 12 atoms in the primitive cell, and didn't keep that symmetry."]}, "run_times": {"this_property": ["HSE06 single point with band energies, 2 runs (24 atoms, 18 k-points, bands at 12 k-points, spin-polarised): 3.1 to 5.7 min each on 32 vCPUs.", "PBEsol+U single point, 8 runs (24 atoms, 4 k-points, spin-polarised): 20 to 34 s each on 4 vCPUs (AMD EPYC), summing to 3.8 min.", "PBEsol+U search for the lowest filling of the orbitals (24 atoms, 4 k-points, spin-polarised, light settings): 16 min on 4 vCPUs (AMD EPYC).", "Together these used 6.0 vCPU-hours."]}}